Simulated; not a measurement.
{"formula": "La2Au4Sn3Ge", "space_group": "P-4m2", "property": "plasma frequency and Fermi velocity", "method": {"name": "r²SCAN", "program": "The DFT code and BoltzTraP2 26.3.1", "known_error": "In our tests on 28 metals, its plasma frequencies missed the measured ones by 13% in the median and were mostly too high, most of all in the magnets Fe and FeSn, at 1.7 and 2.6 times the measured."}, "notes": ["BoltzTraP2 interpolated the bands from 1440 irreducible k-points. The sums over the Fermi surface are at 300 K, without spin–orbit coupling. The plasma frequency is Drude's, unscreened. All electrons are taken to have one mean free path λ, which isn't calculated. Correlations that make electrons heavier are left out."], "values": {"plasma_frequency_eV": 4.07, "rms_fermi_velocity_1e5_m_per_s": 6.4, "resistivity_times_mean_free_path_1e-16_ohm_m2": 20.8, "lowest_plasma_frequency_eV": 3.16, "highest_plasma_frequency_eV": 4.45, "resistivity_times_mean_free_path_along_best_axis_1e-16_ohm_m2": 17.7, "resistivity_times_mean_free_path_along_worst_axis_1e-16_ohm_m2": 32.1}, "structure": {"cell": {"a": 4.681, "c": 10.828}, "sites": [["La", "2g", 0, 0.5, 0.249], ["Au", "1a", 0, 0, 0], ["Au", "1b", 0.5, 0.5, 0], ["Au", "2g", 0, 0.5, 0.6233], ["Sn", "1c", 0.5, 0.5, 0.5], ["Sn", "2g", 0, 0.5, 0.8675], ["Ge", "1d", 0, 0, 0.5]], "relaxed_in": "r²SCAN", "starting_structure": "a calculated one from the Alexandria database"}, "ground_state": {"method": "r²SCAN", "program": "dft", "energy_above_hull_meV_per_atom": 20, "magnetic_order": "none"}, "notes_on_the_results": {"notes": ["The plasma frequency is 4.45 eV in the ab plane and 3.16 along c, with a root mean square of 4.07. On their own k-mesh, these sums have 0.37 states per eV and atom at the Fermi level.", "The resistivity times λ is 17.7 × 10⁻¹⁶ Ω m² in the ab plane and 32.1 along c, with a harmonic mean of 20.8."]}, "run_times": {"this_property": ["r²SCAN single point with band energies (10 atoms, 196 k-points, bands at 40 k-points): 31 s on 4 vCPUs (AMD EPYC).", "r²SCAN single point with band energies, 9 runs (10 atoms, 196 k-points): from 17 s (bands at 98 k-points) to 45 s (bands at 720 k-points) on 16 vCPUs (AMD EPYC), summing to 5.5 min.", "BoltzTraP2, band interpolation and Boltzmann transport, 5 runs (10 atoms): from 5 s (4 bands, 40 irreducible k-points) to 25 s (5 bands, 1,440 irreducible k-points) on 4 vCPUs (AMD EPYC), summing to 51 s.", "Together these used 94 vCPU-minutes."]}}